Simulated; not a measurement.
{"formula": "Nb2AuAl", "space_group": "I4/mmm", "property": "Mössbauer parameters", "of": {"nucleus": "197Au"}, "method": {"name": "r²SCAN", "program": "dft", "known_error": "Those of linear gold(I) were 11 to 38% too small, and those of square-planar gold(III) up to 1.9 mm/s off, most of all where the measured one is near zero."}, "notes": ["Spin–orbit coupling is left out, which can move the gradients at and beside Au. In our tests it moved some heavy elements' by next to nothing, and Bi's in Bi₂Se₃ by over half.", "The line was fitted to shifts from −1.47 to +2.45 mm/s, so one outside that range may be further off."], "values": {"sites": {"Au": {"isomer_shift_mm_per_s": null, "quadrupole_splitting_mm_per_s": -2.46, "Vzz_1e21_V_per_m2": -23.2, "asymmetry": 0, "Vzz_axis": "along c"}}}, "structure": {"cell": {"a": 3.896, "c": 8.861}, "sites": [["Nb", "4d", 0, 0.5, 0.25], ["Au", "2a", 0, 0, 0], ["Al", "2b", 0, 0, 0.5]], "relaxed_in": "r²SCAN", "starting_structure": "a guess, made by putting other elements into another crystal's structure, and relaxing or resizing it with learned potentials"}, "ground_state": {"method": "r²SCAN", "program": "dft", "energy_above_hull_meV_per_atom": 0, "magnetic_order": "none"}, "notes_on_the_results": {"notes": ["The parameters are for atoms at rest. Velocities are for the γ ray of 77.3 keV. The splitting has the sign of eQVzz, for the ground level's tabulated quadrupole moment Q of +547 mb (Stone, IAEA, INDC(NDS)-0833, 2021).", "At Au the isomer shift comes out as +4.21 mm/s.", "By Löwdin's projections in the DFT code, Au's d orbitals hold 9.44 electrons, and dxy + dx²−y² − (dxz + dyz)/2 − dz² is +0.02, with z along the axis of Vzz. These counts move charge from anions to cations, so they compare only between sites with like neighbours, and to about 0.03 electron. A positive imbalance makes Vzz more positive, but uneven p orbitals, which aren't counted, often outweigh it.", "The isomer shift is against a source in Pt, from the density at the nucleus by a straight line that is fitted to the measured shifts of 12 sites. It misses those by nearly a fifth of their range, so the shift isn't given as a value.", "The remaining notes are on the crystal's structure and ground state.", "The crystal's relaxation began in space group Immm with 4 atoms in the primitive cell, and ended within 0.03 Å of the higher symmetry of space group I4/mmm."]}, "run_times": {"this_property": ["r²SCAN single point with electric field gradients (4 atoms, 16,000 k-points): 2.5 min on 4 vCPUs (Intel Xeon).", "r²SCAN single point with electric field gradients on a coarser k-mesh as a check (4 atoms, 6,615 k-points): 60 s on 4 vCPUs (Intel Xeon).", "r²SCAN single point (4 atoms, 3,200 k-points): 27 s on 4 vCPUs (AMD EPYC).", "Together these used 16 vCPU-minutes."]}}